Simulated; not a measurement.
{"formula": "Tl2AgSbCl6", "space_group": "P2_1/c", "property": "relaxed structure and formation energy", "method": {"name": "r²SCAN+rVV10", "program": "our DFT code"}, "notes": ["A learned potential took the relaxation's first steps, and DFT finished it. No distortion of lower symmetry was looked for, except any that an order of spins or orbitals brings, so the crystal may be unstable against one.", "The values with spin–orbit coupling rest on a further run, with no atom moved. All the others leave it out. In our tests on six compounds, our DFT code and VASP differed by 0.01 eV per atom on average in the coupling's effect on the formation energy.", "The hull is built from a list of measured and predicted phases of these elements, in the same method. Most of those were relaxed by a learned potential and then loosely by DFT, which in a few left the potential's cell as it was.", "In our tests the cohesive energies of 22 transition metals missed by 0.4 eV per atom on average, and a compound carries its elements' errors in proportion.", "Without spin–orbit coupling, which lowers free atoms of Tl, Pb, Bi and Po, the cohesive energy is too high.", "A label such as Cl1 counts that element's sites, in the structure's order.", "The formation energy is relative to hcp Tl, fcc Ag, rhombohedral Sb and Cl₂ molecules.", "Our list of phases has no other structure of this formula, so none was compared.", "r²SCAN+rVV10 puts Cu's and Ag's filled d levels too high, so such a compound's gap is typically 1 to 2 eV too narrow, and can close.", "With spin–orbit coupling a gap in r²SCAN+rVV10 is usually too narrow, so it needn't be nearer the real one than the gap without."], "structure": {"cell": {"a": 7.023, "b": 7.551, "c": 12.471, "beta": 123.34}, "sites": [["Tl", "4e", 0.2218, 0.0773, 0.7504], ["Ag", "2a", 0, 0, 0], ["Sb", "2d", 0.5, 0, 0.5], ["Cl", "4e", 0.1488, 0.1907, 0.4604], ["Cl", "4e", 0.2773, 0.6982, 0.4631], ["Cl", "4e", 0.333, 0.0093, 0.2507]], "relaxed_in": "r²SCAN+rVV10", "before_relaxation": {"source": "a calculated one from the Open Quantum Materials Database", "space_group": "P2_1/c", "cell": {"a": 7.338, "b": 7.479, "c": 12.79, "beta": 124.8}, "sites": [["Tl", "4e", 0.2335, 0.0707, 0.7507], ["Ag", "2a", 0, 0, 0], ["Sb", "2d", 0.5, 0, 0.5], ["Cl", "4e", 0.1581, 0.1952, 0.4562], ["Cl", "4e", 0.2731, 0.6995, 0.4632], ["Cl", "4e", 0.3352, 0.0069, 0.2523]]}}, "values": {"formation_energy_eV_per_atom": -1.068, "energy_above_hull_meV_per_atom": 11, "cohesive_energy_eV_per_atom": 2.92, "band_gap_eV": 1.96, "gap_is_direct": false, "least_direct_gap_eV": 2.66, "density_g_per_cm3": 5.12, "volume_Å3_per_atom": 27.62, "magnetic_order": "none", "formation_energy_with_spin_orbit_eV_per_atom": -1.025, "band_gap_with_spin_orbit_eV": 1.86, "least_direct_gap_with_spin_orbit_eV": 2.33, "dimensions_of_bonding": 3, "is_polar": false, "nearest_neighbours_Å": {"Sb–Cl": 2.65, "Ag–Cl": 2.69, "Tl–Cl": 3.2}, "neighbours": {"Tl": "8 Cl at 3.20 to 3.49 Å [1 more Cl at 3.94 Å]", "Ag": "6 Cl (4 at 2.69 and 2 at 2.71 Å) [AgCl₆ octahedron, angles 87 to 93°]", "Sb": "6 Cl (2 at 2.65 and 4 at 2.66 Å) [SbCl₆ octahedron]", "Cl1": "1 Sb at 2.66 Å, 1 Ag at 2.71 Å (Sb–Cl–Ag 148°) and 3 Tl (1 at 3.20, 1 at 3.42 and 1 at 3.47 Å)", "Cl2": "1 Sb at 2.66 Å, 1 Ag at 2.69 Å (Sb–Cl–Ag 149°) and 3 Tl (1 at 3.22, 1 at 3.46 and 1 at 3.49 Å)", "Cl3": "1 Sb at 2.65 Å, 1 Ag at 2.69 Å (Sb–Cl–Ag 155°) and 2 Tl at 3.20 and 3.22 Å"}, "lowest_mixture_of_other_formulas": [{"formula": "Tl2SbCl5", "space_group": "P2_1/c", "share_of_atoms": 0.8, "formation_energy_eV_per_atom": -1.181, "structure_is_by_analogy": true}, {"formula": "AgCl", "space_group": "Fm-3m", "share_of_atoms": 0.2, "formation_energy_eV_per_atom": -0.673, "structure_is_from": "the Materials Project"}], "energy_above_that_mixture_meV_per_atom": 11}, "notes_on_the_results": {"notes": ["Through its 8 Cl, Tl shares faces with 1 Ag and 1 Sb, edges with 4 Tl, 2 Ag and 2 Sb, and corners with 6 Tl, 1 Ag and 1 Sb. Through its 6 Cl, Ag shares faces with 2 Tl, edges with 4 Tl, and corners with 2 Tl and 6 Sb. Through its 6 Cl, Sb shares faces with 2 Tl, edges with 4 Tl, and corners with 2 Tl and 6 Ag.", "No moments survive from a start with parallel spins.", "The band gap is indirect, from Γ to the zone-boundary point k = (0.5, 0, 0). The least direct gap lies at Γ. Here k is in the reciprocal axes of the conventional cell."], "on_the_method": {"known_error": "On compounds with a large volume per atom in our tests, it missed measured formation enthalpies by 0.06 eV per atom and volumes by 1.7% on average. Its competing phases and elements may have used any of our builds. Put on one zero, their energies agreed within 0.13 meV per atom in nine of ten, but about one magnetic run in fifty ended in another state."}}, "run_times": {"relaxation_and_ground_state": ["The learned potential PET-MAD, first guess at the structure, which DFT may not use (20 atoms): 17 s on 4 vCPUs (AMD EPYC).", "Our DFT code, r²SCAN+rVV10 single point (20 atoms, 24 k-points, spin-polarised): 11 s on 16 vCPUs (Intel Xeon).", "Our DFT code, r²SCAN+rVV10 single point (20 atoms, 12 k-points): 15 s on 4 vCPUs (Intel Xeon).", "Our DFT code, r²SCAN+rVV10 relaxation, 2 runs (20 atoms): 18 s (24 k-points, 6 steps) and 20 s (72 k-points, 2 steps) on 16 vCPUs (Intel Xeon).", "Our DFT code, r²SCAN+rVV10 single point with band energies, 2 runs (20 atoms, 24 k-points): 22 s (bands at 40 k-points) and 32 s (bands at 54 k-points) on 16 vCPUs (Intel Xeon).", "Our DFT code, r²SCAN+rVV10+SOC single point with band energies, 2 runs (20 atoms, 12 k-points): 24 s (with a search for the band edges over many further k-points) and 26 s (bands at 12 k-points) on 16 vCPUs (Intel Xeon).", "Together these used 43 vCPU-minutes."]}}